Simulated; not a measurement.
{"series": "Loss of OH from Mo(OH)4Z as a radical, in the gas", "what_changes": "the ligand Z, which stays", "about": "These values are gathered from the members' own records, and the series may have further members that aren't given here. A pair of members is compared in the methods that have both. The methods disagree on it if two put it in opposite orders, each by more than any stated margin, and it's otherwise too close to tell if one is within that margin. Signs are counted likewise. A percentage is null where the mean size is within the margin. Agreement between methods doesn't show that they're right.", "quantities": [{"quantity": "the reaction's enthalpy at 298 K, in kJ/mol", "methods_and_checks": ["Single points, in Gaussian bases, on PBE0-D3(BJ) structures, with shared vibrational and spin–orbit terms. CCSD(T) is in a triple-zeta basis, with MP2's correction to quadruple zeta. A member may never have been made. The check that follows covers only the members that are marked as within it. On 30 measured transition metals' bond enthalpies (nearly all to F, Cl or methyl, and none of them to Zr or Hf), ωB97M-V is off by a mean of 18 kJ/mol (4.8%), and passes the marks that were set beforehand."], "members": [{"member": "MoF(OH)4 (Z = F)", "ωB97M-V": 330.4, "PBE0-D3(BJ)": 330.8, "r²SCAN-D4": 357.7, "ωB97M(2)": 348.8, "CCSD(T)": 341.1}, {"member": "MoCl(OH)4 (Z = Cl)", "ωB97M-V": 299.1, "PBE0-D3(BJ)": 299.7, "r²SCAN-D4": 325.6, "ωB97M(2)": 319.1, "CCSD(T)": 310.1}, {"member": "Mo(OH)5 (Z = OH, hydroxo)", "ωB97M-V": 344.1, "PBE0-D3(BJ)": 346.2, "r²SCAN-D4": 372.9, "ωB97M(2)": 362.7, "CCSD(T)": 355.9}], "agreement": {"margin": 4.0, "all methods": {"on_each_member's_sign": {"agree": 3, "disagree": 0}, "on_each_pair's_order": {"agree": 3, "disagree": 0}}, "PBE0-D3(BJ) against ωB97M-V": {"on_each_member's_sign": {"agree": 3, "disagree": 0}, "on_each_pair's_order": {"agree": 3, "disagree": 0}, "mean_difference": 1.03, "mean_absolute_difference_as_percent_of_the_mean_size": 0.3, "mean_absolute_difference_in_changes_between_members_as_percent_of_their_mean_size": 3.8}, "r²SCAN-D4 against ωB97M-V": {"on_each_member's_sign": {"agree": 3, "disagree": 0}, "on_each_pair's_order": {"agree": 3, "disagree": 0}, "mean_difference": 27.5, "mean_absolute_difference_as_percent_of_the_mean_size": 8.5, "mean_absolute_difference_in_changes_between_members_as_percent_of_their_mean_size": 5.1}, "ωB97M(2) against ωB97M-V": {"on_each_member's_sign": {"agree": 3, "disagree": 0}, "on_each_pair's_order": {"agree": 3, "disagree": 0}, "mean_difference": 19.0, "mean_absolute_difference_as_percent_of_the_mean_size": 5.9, "mean_absolute_difference_in_changes_between_members_as_percent_of_their_mean_size": 3.6}, "CCSD(T) against ωB97M-V": {"on_each_member's_sign": {"agree": 3, "disagree": 0}, "on_each_pair's_order": {"agree": 3, "disagree": 0}, "mean_difference": 11.2, "mean_absolute_difference_as_percent_of_the_mean_size": 3.4, "mean_absolute_difference_in_changes_between_members_as_percent_of_their_mean_size": 2.4}}}, {"quantity": "the length of the bond that breaks, in Å", "methods_and_checks": ["Relaxed in PBE0-D3(BJ), in the DFT code. On 33 measured gas-phase bond lengths, PBE0-D3(BJ) is off by a mean of 0.009 Å (0.5%), and passes the marks that were set beforehand."], "members": [{"member": "MoF(OH)4 (Z = F)", "PBE0-D3(BJ)": 1.875}, {"member": "MoCl(OH)4 (Z = Cl)", "PBE0-D3(BJ)": 1.872}, {"member": "Mo(OH)5 (Z = OH, hydroxo)", "PBE0-D3(BJ)": 1.904}]}]}